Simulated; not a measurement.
{"kind": "the pinning of a ferroelectric domain wall by a point defect", "material": "Hf₀.₅Zr₀.₅O₂ (ordered, in planes that alternate along c)", "phase": "the polar orthorhombic phase (Pca2₁), with its long axis a, its polar and spacer layers of oxygen stacked along b, and its polar axis c. Its non-polar parent is taken as the cubic fluorite", "condition": "on its own relaxed lattice", "wall": "180° wall on (100), with the tetragonal pattern kept and the polar layers in register", "domains": "B is A under the operation (−a,b,−c) about a cation's site of the cubic fluorite. The tetragonal pattern is the oxygen columns' alternating shift along a.", "route": "As the wall moves, each oxygen stays within its own tetrahedron of cations.", "defect": "a vacancy of O, with a charge of +2", "site": "at (0.25, 0.25, 0.25) of the non-polar parent's cell. The oxygen's site has 4 cation neighbours in A and 4 in B", "method": "Plane-wave PAW DFT at 0 K, with no applied field and no zero-point energy, in our DFT code, whose builds are named with the runs below. The main method is r²SCAN+rVV10, on whose forces the structures were relaxed. The periodic cell has 192 sites and two walls, and is 42 Å long. Its vectors are held at the clean cell's, midway through a step. The defect repeats every 7.1 Å along the wall, one to 51 Å², and every energy is for that area. A uniform background balances its charge, with no correction. Its images make a charged sheet, whose field can attract a wall that is more polarisable than a domain. One wall was put at 6 places, 2.6 Å apart. At each, the defect began on its own site, wherever the switching had carried that, and its diffusion wasn't searched. Deep in a domain the defect lies 10.5 Å or more from either wall. Each time DFT relaxed it, the learned potential PET-MAD then relaxed 11 shaken copies, and DFT tried the lowest other forms that it found, and those from the wall's other places, if any. PET-MAD also relaxed up to 19 starts each time with one nearby oxygen moved by about 1 Å. DFT tried up to three low forms from those, and any like forms from the other places, short of a hop, which lowered none of the structures. A wall's stated distance leaves out any slide or lean of under a fifth of a step. At its lowest place, the host's moves and any empty site count from a clean cell whose wall lies only about there, which can shift them by 0.1 Å or more. A climbing elastic band joins each place to the next. It began on the clean wall's path, and on another too where PET-MAD found a lower one from other orders of the moving rows. The values in r²SCAN, PBEsol, LDA and HSE06 are single points on the main method's structures, stretched to each one's own lattice, which tend to agree better than separate relaxations would. Our DFT code's energies are on a shifted 2×2×1 k-mesh, at a cutoff of 540 eV (510 in HSE06). Its search for lower electronic states was on for each of those points, which were closed shells, without spin.", "numerical_checks": "For 55 cases in AlN, GaN and ZnO, a cell of 1.5 or 2 times the area, with longer columns, changed 54 bindings by 0.012 eV on average (7% of their mean size, and 0.15 eV at most, though some under 0.04 eV rose by half or more), and one by 0.22 eV, or 46% (GaN's N vacancy with a charge of +3, which took another form in the wider cell). But the barrier through the defect, less the clean wall's, fell in 46 of the 47 that have one, on average by about 100% of its mean size, and in nine enough to change its sign. For three defects in PbTiO₃, at 2.25 times the area, those two changes were 27% and 87%. For six at HfO₂'s Pbca wall, at twice the area, they were 7% and 104%, and for a charged vacancy the second changed sign. At another of HfO₂'s (010) walls three bindings fell by 8 to 38%, most for a charged vacancy that had held the wall partway through a step. So barriers, and such bindings, hold only for the cell that is named. Other walls of fluorites, and the niobates, hadn't been compared so. In 16 cases VASP's bindings on the same structures differed by 4% on average. Three times as many shaken copies changed none of 15 defects in AlN, HfO₂ and PbTiO₃ by over 1 meV, but shakes can miss a lower form altogether. Only fluorites can have had such starts, and the method says if they did. ", "series": ["The 180° wall on (100), with the tetragonal pattern kept and the polar layers in register, moving so that each oxygen stays within its own tetrahedron of cations, in Hf₀.₅Zr₀.₅O₂ (ordered, in planes that alternate along c), on its own relaxed lattice, with a defect at (0.25, 0.25, 0.25) of the non-polar parent's cell, in a supercell of 192 sites, changing the defect", "The 180° wall on (100), with the tetragonal pattern kept and the polar layers in register, moving so that each oxygen stays within its own tetrahedron of cations, with a vacancy of O, with a charge of +2, at (0.25, 0.25, 0.25) of the non-polar parent's cell, in a supercell of 192 sites, changing the crystal"], "lab_check": "No measured wall energy, barrier or binding energy was found for HfO₂ or ZrO₂, so these values are unchecked. Of the first twelve 180° walls calculated in Hf₀.₅Zr₀.₅O₂, the main method's lowest is the one that is locally Pbca, which is the one that has been imaged (PMC8814215). That is a weak test, since earlier calculations agree. A preprint's line scans find more La at two of HfO₂'s walls than in the domains (arXiv:2603.15041), and our mark, set beforehand, was that La paired with a vacancy binds by over 0.05 eV at more than half of the walls. It does so at four of the six that were calculated, one of them by only 0.07 eV, and the other two give no binding, since the vacancy hops. That too is weak, as it tests only a sign, and our rule for telling a hop was settled after those runs.", "doubts": ["A free wall's step shifts one domain by 0.6 Å against the other. The fixed cell hinders that, which favours places midway through a step.", "Some of these results are doubtful; see the notes after them."], "frame": "The wall lies in the xy plane, with the domain A above it and B below, and a step moves it upwards, so that B grows. From the non-polar parent, A's cations are shifted against its anions towards +x, and B's towards −x, and at a 90° wall both towards +z as well. A row is a line of atoms along x.", "meanings": "The binding energy is how far the lowest of the wall's places lies below the defect deep in the domain that it prefers. It's about zero or negative for a defect that repels the wall. It's counted from the named site, and another may be far lower even in a domain. The highest climb is the largest rise from any place to a later one as the wall passes, where steps beyond those calculated are taken to have the clean barrier.", "binding_energy_eV": {"r²SCAN+rVV10": 0.549, "r²SCAN": 0.534, "PBEsol": 0.48, "LDA": 0.49, "HSE06": 0.495}, "energy_deep_in_B_less_that_deep_in_A_eV": {"r²SCAN+rVV10": -0.039, "r²SCAN": -0.045, "PBEsol": -0.051, "LDA": -0.07, "HSE06": -0.046}, "clean_wall's_barrier_eV": {"r²SCAN+rVV10": 0.281, "r²SCAN": 0.292, "PBEsol": 0.294, "LDA": 0.293, "HSE06": 0.297}, "highest_climb_to_pass_the_defect_upwards_and_downwards_eV": {"r²SCAN+rVV10": [0.829, 0.868], "r²SCAN": [0.826, 0.871], "PBEsol": [0.774, 0.825], "LDA": [0.783, 0.853], "HSE06": [0.792, 0.839]}, "agreement": "The methods agree on the sign of the defect's binding energy to the wall, and span 13% of the largest value. The methods agree on the sign of the highest climb to pass the defect, in the harder direction, less the clean wall's barrier, and span 10% of the largest value.", "as_the_wall_passes": {"states": ["defect deep in A", "wall 5.3 Å below the defect", "top of band 1", "wall 2.0 Å below the defect", "top of band 2", "wall 0.0 Å below the defect", "top of band 3", "wall 5.2 Å above the defect", "top of band 4", "wall 7.9 Å above the defect", "defect deep in B"], "energies_eV": {"r²SCAN+rVV10": [0.0, -0.251, -0.136, -0.354, -0.31, -0.587, -0.212, -0.254, -0.006, -0.171, -0.039], "r²SCAN": [0.0, -0.243, -0.081, -0.313, -0.244, -0.579, -0.169, -0.242, 0.007, -0.175, -0.045], "PBEsol": [0.0, -0.245, -0.097, -0.315, -0.247, -0.531, -0.185, -0.23, 0.018, -0.164, -0.051], "LDA": [0.0, -0.276, -0.172, -0.389, -0.36, -0.56, -0.274, -0.269, -0.021, -0.183, -0.07], "HSE06": [0.0, -0.233, -0.058, -0.282, -0.216, -0.542, -0.139, -0.214, 0.022, -0.16, -0.046]}}, "in_r²SCAN+rVV10": {"clean_wall_energy_mJ_per_m2": 250, "single_domain": {"lattice_Å": {"a": 5.251, "b": 5.039, "c": 5.063}, "change_of_polarisation_as_the_wall_passes_by_Berry_phases_µC_per_cm2": 107.8}, "deep_in_A": {"a vacancy of O": {"distances_of_the_nearest_counter_ions_from_the_empty_site_Å": [2.3, 2.31, 2.41, 2.43]}, "furthest_move_of_a_host_atom": "O, by 0.32 Å"}, "deep_in_B": {"a vacancy of O": {"distances_of_the_nearest_counter_ions_from_the_empty_site_Å": [2.27, 2.29, 2.44, 2.52]}, "furthest_move_of_a_host_atom": "Zr, by 0.37 Å"}, "at_the_lowest_of_the_wall's_places": {"a vacancy of O": {"distances_of_the_nearest_counter_ions_from_the_empty_site_Å": [2.27, 2.34, 2.45, 2.48]}, "furthest_move_of_a_host_atom": "O, by 0.43 Å"}}, "from_the_last_filled_level_to_the_first_empty_one_on_the_k-mesh_deep_in_A_deep_in_B_and_at_the_lowest_place_eV": {"about": "The charged sheet bends the bands across this cell, which can narrow these by 1 eV or more, and in a squat cell its images can widen them. So they're neither the crystal's gap nor a lone defect's level.", "r²SCAN+rVV10": [2.52, 2.57, 2.92], "HSE06": [3.44, 3.51, 3.87], "with_the_walls_and_no_defect": {"r²SCAN+rVV10": 4.38, "HSE06": 5.51}}, "structure_in_r²SCAN+rVV10": {"about": "The atoms within 3.9 Å of the defect at the lowest of the wall's places, in Å from it.", "atoms": ["O 0.250 -2.096 0.468", "O -2.154 -0.135 0.227", "Hf -1.448 0.925 -1.483", "Hf -1.076 -1.213 1.686", "Zr 1.596 1.266 1.368", "Zr 1.305 -1.677 -1.279", "O 0.221 0.185 2.470", "O 2.495 -0.208 0.177", "O 0.110 2.461 0.584", "O -0.170 -0.483 -2.506", "O 0.300 1.880 -1.914", "O -2.420 2.244 -0.306", "O 2.401 -0.400 -2.474", "O 2.635 2.295 -0.291", "O -2.711 -0.418 -2.421", "O -2.428 -2.744 -0.291", "O -2.296 0.192 2.868", "O 0.267 -3.207 -1.968", "Zr 1.145 3.521 -1.071", "O 2.642 -2.795 -0.306"]}, "notes_on_the_results": {"doubts": ["The potential steps by 0.03 V at the wall, and the periodic cell distorts that, which can move this charged defect's energies by about 0.03 eV.", "From 1 of its places all or part of the flat wall leant or moved, as it relaxed or in the search for lower forms.", "The clean barrier in this cell is 11% below that of the same wall in its narrowest cell, for equal areas."]}, "run_times": ["r²SCAN+rVV10 relaxation of the unit cell in our DFT code, with starts or steps proposed by the learned potential PET-MAD, and its Berry phases (12 atoms): 55 s on 8 vCPUs (AMD EPYC).", "r²SCAN+rVV10 relaxations and elastic bands of a clean wall in our DFT code, with starts or steps proposed by the learned potential PET-MAD and a rough term for long-range fields (96 atoms): 2,003 s on 16 vCPUs (AMD EPYC).", "r²SCAN+rVV10 single points in our DFT code, with a search for lower electronic states, 3 runs (96 to 192 atoms): 882 to 3,382 s each on 16 vCPUs (AMD EPYC, Intel Xeon).", "r²SCAN+rVV10 relaxations and elastic bands of the clean wall in the defect's cell, in our DFT code, with starts or steps proposed by the learned potential PET-MAD (192 atoms): 2,505 s on 32 vCPUs (AMD EPYC).", "r²SCAN+rVV10 relaxations of the defect with the wall at one place, in our DFT code, with starts or steps proposed by the learned potential PET-MAD, 8 runs (191 atoms): 438 to 1,078 s each on 16 vCPUs (AMD EPYC, Intel Xeon).", "r²SCAN+rVV10 relaxations in our DFT code, where the defect's forms at the wall's places differed, from each other's (191 atoms): 1,148 s on 16 vCPUs (Intel Xeon).", "a search by the learned potential PET-MAD for forms of the defect with one anion moved far, and r²SCAN+rVV10 relaxations in our DFT code of any low ones, 8 runs (191 atoms): 151 to 439 s each on 16 vCPUs (AMD EPYC, Intel Xeon).", "r²SCAN+rVV10 elastic bands of one step of the wall, in our DFT code, with starts or steps proposed by the learned potential PET-MAD, 4 runs (191 atoms): 1,591 to 2,418 s each on 16 vCPUs (AMD EPYC, Intel Xeon).", "r²SCAN relaxation of the unit cell in our DFT code, with starts or steps proposed by the learned potential PET-MAD, and its Berry phases (12 atoms): 61 s on 8 vCPUs (AMD EPYC).", "r²SCAN single points in our DFT code, with a search for lower electronic states, 2 runs (191 to 192 atoms): 1,176 to 2,078 s each on 16 vCPUs (AMD EPYC).", "PBEsol relaxation of the unit cell in our DFT code, with starts or steps proposed by the learned potential PET-MAD, and its Berry phases (12 atoms): 62 s on 8 vCPUs (AMD EPYC).", "PBEsol single points in our DFT code, with a search for lower electronic states, 2 runs (191 to 192 atoms): 437 to 918 s each on 16 vCPUs (AMD EPYC, Intel Xeon).", "LDA relaxation of the unit cell in our DFT code, with starts or steps proposed by the learned potential PET-MAD, and its Berry phases (12 atoms): 55 s on 8 vCPUs (AMD EPYC).", "LDA single points in our DFT code, with a search for lower electronic states, 2 runs (191 to 192 atoms): 300 to 507 s each on 16 vCPUs (AMD EPYC, Intel Xeon).", "HSE06 relaxation of the unit cell in our DFT code, with starts or steps proposed by the learned potential PET-MAD (12 atoms): 60 s on 8 vCPUs (AMD EPYC).", "HSE06 single points in our DFT code, with a search for lower electronic states (192 atoms): 170 s on one H100.", "HSE06 single points in our DFT code, with a search for lower electronic states (191 atoms): 6,237 s on 32 vCPUs (Intel Xeon)."]}